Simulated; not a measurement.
{"formula": "K3UPu2S6", "space_group": "C2/m", "property": "a calculation that gave no result", "of": {"calculation": "small strains"}, "method": {"name": "small strains, for the crystal as relaxed in r²SCAN+rVV10", "program": "The DFT code for the ground state"}, "notes": ["The remaining notes are on the crystal's structure and ground state.", "A partly filled 5f shell has several states in r²SCAN, and a calculation can end in one that is up to 0.1 eV per atom above the lowest, with another gap and another ranking of the magnetic orders.", "The ground state's moments on uranium and plutonium are the spins alone, without the orbital moments that spin–orbit coupling brings. The real moments on uranium and plutonium, and their order, may be quite different, or they may vanish.", "r²SCAN puts the filled 5f levels of uranium and plutonium too high and the empty ones too low, so the real gap may be much wider than r²SCAN's.", "r²SCAN+rVV10 can choose the wrong magnetic order, or give one to a crystal that really has none."], "structure": {"cell": {"a": 7.168, "b": 12.39, "c": 7.64, "beta": 108.37}, "sites": [["K", "2a", 0, 0, 0], ["K", "4g", 0, 0.3329, 0], ["U", "2d", 0, 0.5, 0.5], ["Pu", "4h", 0, 0.1665, 0.5], ["S", "4i", 0.2375, 0, 0.7065], ["S", "8j", 0.2339, 0.3351, 0.7075]], "relaxed_in": "r²SCAN+rVV10", "starting_structure": "a calculated one from the Alexandria database"}, "ground_state": {"method": "r²SCAN+rVV10", "program": "dft", "energy_above_hull_meV_per_atom": 0, "magnetic_order": "ferromagnetic"}, "notes_on_the_results": {"notes": ["A strained cell's electrons did not reach self-consistency."]}, "run_times": {"this_calculation": ["r²SCAN+rVV10 relaxation in a fixed cell for the elastic constants (12 atoms, 9×9×9 k-mesh, spin-polarised, 3 steps): 25 min on 16 vCPUs (Intel Xeon).", "r²SCAN+rVV10 relaxation in a fixed cell for the elastic constants, with its SCF unconverged, 4 runs (12 atoms, 9×9×9 k-mesh, spin-polarised): 8.9 to 23 min each on 16 vCPUs (Intel Xeon), summing to 60 min.", "Together these used 23 vCPU-hours."]}}